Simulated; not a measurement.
{"material": "amorphous Ni₅₄Ti₂₇Mo₁₉", "nominal_atomic_percent": {"Mo": 19.0, "Ni": 54.0, "Ti": 27.0}, "how_its_cells_were_made": "The learned potential PET-MAD-S 1.6 cooled 6 melts of about 100 atoms (starting temperature 1700 to 2000 K) at 13 to 15 K/ps, with its pressure corrected to DFT's, to 45% of their starting temperature, and then to 300 K in a few ps. VASP, in r²SCAN at one k-point, without spin, then relaxed each glass's atoms and volume at 0 K. So fast a quench leaves more disorder than a real glass has, and the composition may really crystallise or unmix.", "cell": "Number 6 of 6. One cell's values scatter about the glass's.", "atoms_in_the_cell": {"Mo": 19, "Ni": 54, "Ti": 27}, "structure": {"method": "A learned potential's quench, relaxed in r²SCAN by VASP.", "cubic_cell_side_angstrom": 10.93, "positions_angstrom": {"Mo": [[10.2, 1.91, 3.19], [8.31, 3.8, 3.92], [3.17, 2.89, 5.21], [0.54, 0.89, 1.18], [9.11, 0.08, 1.2], [3.1, 9.03, 9.87], [2.55, 2.33, 10.51], [9.93, 5.38, 5.89], [3.46, 5.25, 4.25], [7.92, 5.87, 1.58], [6.25, 5.63, 3.63], [2.39, 9.25, 7.28], [3.19, 0.21, 0.53], [9.06, 7.03, 3.7], [4.21, 9.17, 1.93], [10.28, 5.12, 2.59], [8.32, 3.34, 6.57], [8.92, 8.38, 1.42], [0.77, 9.28, 0.52]], "Ni": [[8.54, 5.06, 8.38], [4.2, 6.15, 9.87], [1.0, 3.76, 3.98], [8.32, 9.95, 7.49], [2.09, 4.5, 8.97], [0.65, 3.38, 1.38], [4.75, 2.24, 7.18], [0.59, 8.3, 9.04], [0.0, 5.71, 8.59], [4.35, 3.85, 9.34], [3.12, 4.61, 0.4], [3.52, 0.44, 8.72], [7.53, 0.24, 9.54], [0.9, 5.2, 10.92], [4.9, 3.28, 3.33], [4.99, 5.62, 1.53], [9.71, 1.11, 10.1], [5.72, 10.12, 3.64], [3.7, 0.68, 3.48], [6.72, 3.65, 1.97], [7.58, 1.37, 2.84], [4.82, 3.05, 0.68], [8.02, 6.8, 10.17], [9.21, 8.4, 5.75], [1.35, 0.53, 6.66], [1.88, 5.37, 2.3], [10.55, 9.89, 2.94], [5.28, 10.34, 10.4], [6.39, 3.85, 7.95], [2.9, 7.18, 5.83], [10.73, 9.68, 7.34], [6.86, 8.13, 7.04], [1.99, 9.96, 2.53], [10.55, 3.54, 7.7], [0.53, 7.31, 6.71], [6.48, 7.93, 2.42], [4.68, 7.63, 3.9], [5.27, 6.51, 5.95], [5.78, 4.0, 5.52], [8.43, 1.34, 5.16], [4.51, 7.72, 7.95], [9.38, 4.73, 10.55], [0.34, 7.54, 2.29], [6.72, 10.41, 5.79], [10.24, 10.74, 5.3], [2.54, 7.55, 3.13], [4.82, 8.93, 5.94], [8.22, 2.72, 9.21], [0.91, 6.26, 4.37], [7.04, 1.3, 7.35], [7.03, 8.8, 9.4], [6.91, 8.1, 4.74], [7.11, 1.73, 0.39], [3.09, 9.46, 4.53]], "Ti": [[5.68, 7.58, 0.07], [5.37, 1.17, 1.94], [8.27, 10.0, 3.8], [0.09, 3.02, 9.89], [5.55, 10.12, 8.0], [2.72, 2.78, 2.38], [6.7, 4.41, 10.52], [9.57, 1.0, 7.66], [5.55, 1.8, 9.47], [7.58, 5.92, 5.95], [2.58, 7.07, 0.73], [4.09, 4.81, 7.14], [8.96, 2.99, 1.16], [2.29, 6.79, 8.45], [2.27, 2.45, 7.74], [0.77, 8.68, 4.74], [3.81, 0.3, 6.02], [9.21, 7.45, 7.95], [1.46, 4.9, 6.37], [6.87, 10.0, 1.11], [6.04, 1.67, 4.91], [10.86, 2.48, 5.64], [1.36, 0.65, 4.15], [10.4, 6.93, 10.79], [6.36, 6.28, 8.49], [1.01, 0.05, 9.31], [9.33, 9.5, 9.8]]}}, "density": {"method": "The volume that VASP's r²SCAN gave after the learned potential's quench.", "known_error": "Against 31 measured amorphous metals it was 3% high on average, and its root-mean-square error in a change was 9%.", "g_per_cm3": 7.99}, "resistivity": {"method": "Calculated by the Kubo–Greenwood formula, in r²SCAN without spin, by our plane-wave PAW DFT code, at 500 eV on a shifted 3×3×3 mesh. The formula's delta function is broadened to a half-width of 0.1 eV at 1/e of its height. The conductivity is averaged over the axes. The structure is VASP's relaxed one, with no thermal motion, so the temperature enters only by the Fermi function. Spin–orbit coupling, localisation beyond the cell, and a real sample's impurities, voids and surfaces are left out.", "known_error": "It narrowly missed our bar on 93 measured amorphous metals with under 40% of Mn, Fe and Co. It was about 10% low on average, and the root-mean-square error of the logarithm was 26% (32% among films), against 53% for one constant. By a split made afterwards, the 71 that are based on transition metals give 21% against 28%, with 83% of clearly different pairs in the right order, where our bar is 85%. All ten that measure over 300 µΩ cm came out at 0.4 to 0.7 of that. Only one of the 93 held nitrogen, and none was a boride or phosphide of an early transition metal.", "at_300_k_microohm_cm": 155.0, "at_other_broadenings_microohm_cm": {"0.05 eV": 155.0, "0.2 eV": 152.0, "0.4 eV": 145.0}, "notes_on_the_results": {"cautions": ["Among the checked alloys that were calculated at 100 to 200 µΩ cm, one constant did as well as this method (22%), so a small difference from another such alloy may not be real."]}}, "density_of_states": {"method": "Our sums over the same levels, in r²SCAN without spin, by our plane-wave PAW DFT code, each broadened by exp(−x²/s²) with s = 0.15 eV, and counting both spins.", "known_error": "It wasn't checked against measurements. A measured Sommerfeld coefficient is larger than the bare one, by the electrons' coupling to vibrations and spins.", "at_the_fermi_level_per_ev_and_atom": 0.85}, "run_times": ["r²SCAN ground state and Kubo–Greenwood sums in our DFT code (100 atoms): 283 s on 16 vCPUs (AMD EPYC)."]}